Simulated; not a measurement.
{"formula": "PbHfF6", "space_group": "Cmme", "property": "refractive index and optical absorption", "method": {"name": "r²SCAN by independent particles, moved to HSE06's gap, without excitons, local fields, phonons or spin–orbit coupling", "program": "dft", "known_error": "In our tests on 54 crystals with direct gaps over 1.2 eV, it missed the refractive index measured below the gap by 3% on average, while Abbe numbers were about a quarter too high, and absorption near the edge was often only half the measured."}, "notes": ["If p, d or f levels of Pb form a band edge, spin–orbit coupling mixes them, which can brighten a weak or forbidden transition, though not one that parity forbids, and can shrink the spread between polarisations.", "The onsets share the error of HSE06's gap. In our tests on ten halides of Tl or Pb, HSE06 without spin–orbit coupling missed the measured gap by 0.3 eV on average, either way.", "In our tests on five halides of Tl or Pb, HSE06's gap with the coupling was 0.4 to 1.0 eV narrower than the measured one.", "Coordinates of k are in the reciprocal axes of the conventional cell.", "The remaining notes are on the crystal's structure and ground state.", "The gap of a halide in r²SCAN is typically 25 to 35% too narrow, by our tests.", "With spin–orbit coupling a gap in r²SCAN is usually too narrow, so it needn't be nearer the real one than the gap without."], "caution": "Some of these results are doubtful; see the notes after them.", "values": {"refractive_index_at_long_wavelengths": 1.68, "electronic_permittivity": 2.82, "refractive_index_at_589_nm": 1.7, "refractive_index_at_589_nm_by_polarisation": {"along a": 1.69, "along b": 1.7, "along c": 1.69}, "birefringence_at_long_wavelengths": 0.011, "birefringence_at_589_nm": 0.011, "abbe_number": 55, "onset_of_direct_absorption_at_1_per_μm_eV": 6.92, "onset_above_band_gap_eV": 0.28, "onset_of_direct_absorption_at_10_per_μm_eV": 7.08, "direct_absorption_at_589_nm_per_μm": 0, "efficiency_of_an_ideal_solar_cell_0.5_μm_thick_by_direct_absorption_percent": 0.0}, "structure": {"cell": {"a": 7.497, "b": 11.19, "c": 5.331}, "sites": [["Pb", "4g", 0, 0.25, 0.4684], ["Hf", "4a", 0.25, 0, 0], ["F", "8m", 0, 0.0698, 0.16], ["F", "16o", 0.1874, 0.1276, 0.7448]], "relaxed_in": "r²SCAN", "starting_structure": "a guess, made by putting other elements into another crystal's structure, and relaxing or resizing it with learned potentials"}, "ground_state": {"method": "r²SCAN", "program": "dft", "energy_above_hull_meV_per_atom": 0, "magnetic_order": "none"}, "notes_on_the_results": {"notes": ["Every transition is moved up by 0.93 eV, which makes the least direct gap 6.64 eV, as in HSE06. That is also its band gap.", "The transition across r²SCAN's least direct gap, at the zone-boundary point k = (0, 1, 0), is forbidden or nearly so: its Kane energy 2|p|²/m is under 0.01 eV. The first transition at that point whose mean Kane energy is 1 eV or more lies 0.75 eV higher.", "Some polarisation reaches 1 per μm at 6.91 eV, and at 7.41 eV all of them do, a spread of 0.50 eV. By axis, it is first reached at 6.91 eV along a, 7.41 eV along b and 7.05 eV along c.", "Up to 14 eV, the mean ε₂, smoothed by 0.1 eV, has peaks of 4.1 at 8.6 eV, 4.2 at 9.7 eV and 2.0 at 13.0 eV.", "Spin–orbit coupling, which is left out, narrows the least direct gap by 0.47 eV, and may move the onsets by as much."]}, "run_times": {"this_property": ["HSE06 single point with band energies (16 atoms, 36 k-points, bands at 4 k-points): 14 s on 16 vCPUs (AMD EPYC).", "r²SCAN single point with independent-particle optics (16 atoms, 72 k-points, 36-point k-mesh for the optics, 144 bands, k·p interpolation between the k-points): 77 s on 4 vCPUs (AMD EPYC).", "r²SCAN single point with independent-particle optics (16 atoms, 72 k-points, 1 k-point for the optics, 44 empty bands): 18 s on 4 vCPUs (AMD EPYC).", "Together these used 10 vCPU-minutes."]}}